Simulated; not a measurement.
{"fragment": "O", "formula": "O", "covered_by": "(MeCp)*, 3 in the cell, or 1.6 a nm²", "abbreviations": {"MeCp": "methylcyclopentadienyl, C6H7"}, "face": "Ir(211)", "about": "Part of a network of reactions for the thermal atomic layer deposition of Ir on itself. The slab was cut from the crystal at rev-vdW-DF2's lattice (a = 3.859 Å), and is 8.5 Å thick, with its lowest 50% of atoms held. It has (111) terraces three atoms wide, between (100) steps. In rev-vdW-DF2's tests of this slab with Cl, CO and an adatom, a finer k-mesh than the energies' moved an energy of adsorption by up to 0.008 eV (0.4%), a wider cell (where the site was the same) by 0.009 eV (0.5%), and more held layers by 0.02 eV (1.2%), where the percentages are of those energies' mean size.", "method": "Plane-wave PAW DFT in our DFT code. rev-vdW-DF2 made the structures and vibrations, from starts that learned potentials proposed, and r²SCAN+rVV10, optB88-vdW and RPBE are single points on those structures. optB88-vdW is close kin to rev-vdW-DF2, so their agreement shows little. RPBE has no dispersion, so it binds large fragments too weakly, to the slab and to each other. A star marks what is adsorbed. Energies are electronic, with no zero-point energy unless they say so. PET-MAD ran with D3 dispersion. The slab is Ir120, with its lowest 60 atoms held, in a cell of 1.82 nm² by 25 Å, with a dipole correction. Its k-mesh is 2×2 shifted for structures and 2×2 shifted for energies, which are extrapolated from a Gaussian smearing of 0.2 eV. Each energy had a search for lower electronic states. rev-vdW-DF2's also tested for a magnet, and the other methods have spin only where it found one. In a bond or a structure the slab's atoms are marked (s) and the layer's (l), and z is from the slab's highest atom under the layer alone. Atoms count as bonded within 1.22 times the sum of their covalent radii plus 0.1 Å, and hollows of different stacking aren't told apart. Wavenumbers are with the slab held still, so by the reduced mass the stretch of a bond to one of its atoms is too low, by up to about half where that atom is much the lighter. The layer is held still too, so the stretch of a heavy atom's bond to one of its light atoms can be several times too low. The layer's copies are spectators, and whatever the equation names is added to them. Every structure has that same count, which stay whole on the slab but are arranged anew, and its energy is taken against the layer alone, as its own search arranged it, which needn't be the lowest way. What is added can squeeze the spectators into the rest of a small cell, which can cost more than on a wide face at this coverage. Only a metal atom that is added, bare or in a complex, may bond to spectators, and not if one of its ligands is their like. Any other bond to one counts as another species, and so as another step. Whether such a layer would form, or last at a process's temperature, isn't tested here.", "the_layer_alone_in_rev-vdW-DF2": {"copies_by_their_bonds": {"C to 1 Ir (×5)": 2, "C to 1 Ir (×4)": 1}}, "known_errors": ["Against 9 binding energies of H, O and small molecules on Ru, Rh and Ir, derived from measurements, the mean absolute error was 0.33 eV (29% of the mean size) in rev-vdW-DF2, 0.49 (43%) in r²SCAN+rVV10, 0.33 (29%) in optB88-vdW and 0.29 (25%) in RPBE. In rev-vdW-DF2, all of them were too strong. RPBE's error is mostly that of NH₃ and two alkanes, which it binds too weakly or not at all. In rev-vdW-DF2, 7 differences between them of over 0.2 eV (0.61 on average) were 25% off, and 100% had the right sign. So rev-vdW-DF2 missed our pass mark (0.2 eV and 25%, with differences under 50% off and 85% right in sign). Trends between faces are barely tested. No measured case had a halogen, a precursor or a large ligand, or was on Mo or a compound.", "That check is of clean faces. Among spectators only two values were checked, water's binding among O on Ru and CO's barrier to burning among O on Rh (with 0.44 of a layer, against the measured 0.5), and the mean absolute error was 0.18 eV (20% of the mean size) in rev-vdW-DF2, 0.33 (37%) in r²SCAN+rVV10, 0.18 (21%) in optB88-vdW and 0.27 (30%) in RPBE. These are too few for a pass.", "A lower arrangement may exist. A fragment that is no step's reactant has seldom had such a start.", "Of 161 random states and tops on covered faces, a search twice as long from another seed found one lower by over 0.1 eV for 29 (18%), by 1.12 eV at most, and only a higher one for 25. It found one for 1 of the 2 that had none.", "In 14 random cases with no spin in the narrower cells, VASP's r²SCAN+rVV10 gave the saddles' heights over their two ends within 0.008 eV of this program's on average (1.0% of their mean size), and 0.04 eV at worst."], "search": "The learned potential PET-MAD relaxed 66 starts, and then 32 changes to the lowest. Some were set aside, as a spectator broke up (6 starts); it bonded to a spectator (2 starts). Another learned potential relaxed the lowest again. DFT relaxed 4 of the proposed structures.", "reaction": "H2O(g) → O* + H2(g)", "its_energy_eV": {"covered": {"rev-vdW-DF2": -0.22, "r²SCAN+rVV10": -0.23, "optB88-vdW": -0.28, "RPBE": 0.08, "range": "0.36 eV, 178% of their mean size (0.06 eV without RPBE)", "signs": "differ, but only by RPBE's"}, "clean": {"rev-vdW-DF2": -0.2, "r²SCAN+rVV10": -0.23, "optB88-vdW": -0.26, "RPBE": 0.08}}, "rise_from_the_clean_face_eV": {"rev-vdW-DF2": -0.02, "r²SCAN+rVV10": 0.0, "optB88-vdW": -0.02, "RPBE": 0.0, "range": "0.02 eV, of values near zero (0.02 eV without RPBE)", "signs": "too near zero to tell"}, "in_rev-vdW-DF2": {"bonded": "O to 2 Ir", "bonded_on_the_clean_face": "O to 2 Ir", "bonds_to_the_slab_Å": {"O1–Ir(s)": [1.92, 1.93]}, "bader_charge_e": -0.77, "work_function_eV": {"the_layer_alone": 4.12, "with_it": 4.19}, "wavenumbers_cm-1": "162 406 559", "to_the_nearest_spectators_Å": ["O1–H(l) 3.40", "O1–H(l) 3.86", "O1–H(l) 5.91"], "structure_Å": "O1 0.00 0.00 1.32; Ir(s) -0.48 1.33 0.01; Ir(s) 0.07 -1.39 -0.01; H(l) -3.32 -0.67 1.15; H(l) -1.06 -3.63 2.13; H(l) 4.14 4.15 2.11"}, "notes": ["Some of the clean face's values are from a cell of another width."], "run_times": ["a search for a fragment's layers with the learned potential PET-MAD (224 atoms): 5,634 s on 16 vCPUs (AMD EPYC).", "anneals by molecular dynamics, and relaxations with a learned potential, and not DFT (159 atoms): 67 s on one shared H100.", "relaxations with a learned potential, and not DFT, 2 runs (159 to 160 atoms): 1 to 2 s each on one shared H100.", "rev-vdW-DF2 relaxation of a slab in our DFT code, 8 runs (159 to 160 atoms): 447 to 920 s each on 16 vCPUs (AMD EPYC).", "rev-vdW-DF2 single point on a slab in our DFT code, with a search for lower electronic states, 4 runs (159 to 160 atoms): 77 to 1,820 s each on 16 vCPUs (AMD EPYC, Intel Xeon).", "a search for a fragment's poses with the learned potential PET-MAD (121 atoms): 61 s on 16 vCPUs (AMD EPYC).", "a search for a fragment's poses among spectators with the learned potential PET-MAD (160 atoms): 438 s on 16 vCPUs (AMD EPYC).", "r²SCAN+rVV10 single point on a slab in our DFT code, with a search for lower electronic states, 2 runs (159 to 160 atoms): 339 to 578 s each on 16 vCPUs (AMD EPYC, Intel Xeon).", "optB88-vdW single point on a slab in our DFT code, with a search for lower electronic states, 2 runs (159 to 160 atoms): 127 to 210 s each on 16 vCPUs (AMD EPYC, Intel Xeon).", "RPBE single point on a slab in our DFT code, with a search for lower electronic states, 2 runs (159 to 160 atoms): 82 to 98 s each on 16 vCPUs (AMD EPYC).", "rev-vdW-DF2 force constants of an adsorbate by finite differences in our DFT code (160 atoms): 265 s on 16 vCPUs (AMD EPYC)."]}